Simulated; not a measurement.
{"formula": "CoMn2Te4", "space_group": "C2/m", "property": "magnetic ground state among collinear orders", "method": {"name": "r²SCAN", "program": "dft", "known_error": "On metals of V to Ni other than oxides and halides in our tests, it told rightly whether a magnet has a net moment or is an antiferromagnet in 82 of 96, made strong magnets' net moments 14% too large on average, and gave moments to 13 of 22 that have no magnetic order. Its competing phases and elements may have used any of our builds. Put on one zero, their energies agreed within 0.13 meV per atom in nine of ten, but about one magnetic run in fifty ended in another state."}, "notes": ["The moments are spins alone, and a site's is that within a sphere whose radius is about 0.4 of its atom's shortest bond.", "A label such as Te1 counts that element's sites, in the structure's order.", "The values with spin–orbit coupling rest on a further run, with no atom moved and the spins started along c. All the others leave it out.", "The polarisation is averaged over about 0.1 eV.", "Moments that are too large can reverse the polarisation's sign, as they do in iron.", "In our tests r²SCAN made most magnetic metals' net moments too large, a few by over half. A weak moment can be several times too large, and even a large one may not be real."], "caution": "Some of these results are doubtful; see the notes after them.", "values": {"magnetic_order": "ferromagnetic", "kind_of_order_is_decided_in_this_method": true, "net_moment_μB_per_formula_unit": 9.1, "magnetisation_T": 0.64, "site_moments_μB": {"Co": 1.49, "Mn": 4.05, "Te1": -0.15, "Te2": -0.12}, "spin_polarisation_at_fermi_level_percent": 79, "with_spin_orbit": {"sizes_of_spin_moments_μB": {"Co": 1.51, "Mn": 4.06}, "net_spin_moment_μB_per_formula_unit": 9.21}, "without_it_on_the_same_k_points": {"sizes_of_spin_moments_μB": {"Co": 1.5, "Mn": 4.05}, "net_spin_moment_μB_per_formula_unit": 9.16}, "list_of_orders": [{"order": "parallel spins", "energy_meV_per_magnetic_atom": 0}, {"order": "Co opposed to Mn (spins opposed in all of the Co–Mn pairs at 2.93 Å and none of the Mn–Mn pairs at 4.24 Å) (2.0 μB on Co)", "energy_meV_per_magnetic_atom": 62}, {"order": "spins opposed in all of the Co–Mn pairs at 2.93 Å and all of the Mn–Mn pairs at 4.24 Å (1.8 μB on Co)", "energy_meV_per_magnetic_atom": 81}]}, "structure": {"cell": {"a": 13.463, "b": 4.095, "c": 6.984, "beta": 120.92}, "sites": [["Co", "2a", 0, 0, 0], ["Mn", "4i", 0.2539, 0, 0.2702], ["Te", "4i", 0.1128, 0, 0.4479], ["Te", "4i", 0.3767, 0, 0.0387]], "relaxed_in": "r²SCAN", "starting_structure": "a calculated one from the Alexandria database"}, "ground_state": {"method": "r²SCAN", "program": "dft", "energy_above_hull_meV_per_atom": 85}, "notes_on_the_results": {"notes": ["By their coarse meshes of k-points, the list's energies can be several meV off.", "This is the lowest state found from 21 collinear starts. The list's distances and energies, per Co or Mn atom, are from rougher runs with fewer k-points, on the structure relaxed from parallel spins. With the two compared states relaxed and with the full k-points, the best other state lies 47 meV per Co or Mn atom higher. The list leaves out further states, from +82 up."]}}